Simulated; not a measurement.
{"formula": "Y3Sc4Pd4", "space_group": "Immm", "property": "Bader charges", "method": {"name": "r²SCAN, with Bader's analysis of the density", "program": "our DFT code", "known_error": "In our tests on over 100 crystals, our DFT code's and VASP's mean charges of an element differed by 0.01 e in the median, and by about 0.3 e at most, in perchlorates, where our DFT code's match a calculation with all the electrons."}, "notes": ["Sites are numbered by element in the order of the structure's list, and are given only where an element's atoms differ by 0.05 e or more.", "A Bader charge is not an oxidation state: in a salt it's usually smaller, and in an alloy it also counts how the atoms share the space.", "Our own script averages the atoms' charges, and gives any maximum of the density on a bond between two like atoms of a non-metal or metalloid to those atoms.", "Electrons between the atoms, as in an electride, count as an atom's unless the density has a maximum there."], "structure": {"cell": {"a": 4.428, "b": 7.577, "c": 14.637}, "sites": [["Y", "2a", 0, 0, 0], ["Y", "4j", 0.5, 0, 0.3902], ["Sc", "8l", 0, 0.2973, 0.3261], ["Pd", "4h", 0, 0.186, 0.5], ["Pd", "4i", 0, 0, 0.2143]], "relaxed_in": "r²SCAN", "starting_structure": "a calculated one from the Alexandria database"}, "values": {"mean_charges_e": {"Y": 1.54, "Sc": 1.34, "Pd": -2.5}, "charges_of_unlike_sites_e": {"Y1": 1.76, "Y2": 1.44, "Pd1": -2.05, "Pd2": -2.94}, "mean_basin_volumes_Å3": {"Y": 17.9, "Sc": 13.1, "Pd": 34.8}}, "ground_state": {"method": "r²SCAN", "program": "our DFT code", "energy_above_hull_meV_per_atom": 79, "magnetic_order": "none"}, "run_times": {"this_property": ["Our DFT code, r²SCAN single point with Bader charges (11 atoms, 432 k-points): 11 s on 16 vCPUs (AMD EPYC)."]}}